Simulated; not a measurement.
{"formula": "EuAl2Si2O8", "space_group": "P-3", "property": "band gap", "method": {"name": "HSE06, without phonons or spin–orbit coupling", "program": "our DFT code", "known_error": "In our tests on three rock-salt chalcogenides of divalent europium, HSE06's gap was 1 to 1.5 eV narrower than the measured one, and we have no test on its other compounds."}, "notes": ["The least direct gap is taken within one spin.", "With divalent europium this gap depends on the code: VASP's is usually about 0.3 eV narrower than our DFT code's.", "HSE06 with spin–orbit coupling isn't set up here for magnets.", "The remaining notes are on the crystal's structure and ground state.", "r²SCAN can make the volume of a compound of divalent Eu 5% too small.", "r²SCAN puts europium's filled 4f states too high, so the real gap may be much wider than r²SCAN's.", "r²SCAN can choose the wrong magnetic order, or give one to a crystal that really has none."], "caution": "The crystal's structure or ground state is in some doubt; see the notes after the results.", "structure": {"cell": {"a": 5.198, "c": 7.601}, "sites": [["Eu", "1a", 0, 0, 0], ["Al", "2d", "1/3", "2/3", 0.2889], ["Si", "2d", "1/3", "2/3", 0.7215], ["O", "2d", "1/3", "2/3", 0.5129], ["O", "6g", 0.0124, 0.4105, 0.799]], "relaxed_in": "r²SCAN", "starting_structure": "a calculated one, made by putting other elements into a structure from the Materials Project or the Crystallography Open Database and relaxing it with the learned potential PET-OMat"}, "values": {"band_gap_eV": 2.97, "gap_type": "indirect, but nearly direct", "valence_top_at": "L", "conduction_bottom_at": "Γ", "least_direct_gap_eV": 2.99, "least_direct_gap_at": "Γ", "band_gap_with_spin_orbit_eV": null}, "ground_state": {"method": "r²SCAN", "program": "our DFT code", "energy_above_hull_meV_per_atom": 0, "band_gap_eV": 0.68, "magnetic_order": "ferromagnetic", "kind_of_order_is_decided_in_this_method": false}, "notes_on_the_results": {"notes": ["Both edges belong to the majority spin.", "The remaining notes are on the crystal's structure and ground state.", "The magnetic order is undecided, since the lowest states are too close to rank with confidence.", "The gap depends on the order: in r²SCAN and on the same k-points, another state, with opposed spins and no net moment, has a gap that is 0.07 eV wider."]}, "run_times": {"this_property": ["Our DFT code, HSE06 single point with band energies (13 atoms, 48 k-points, bands at 2 k-points, spin-polarised): 57 s on 16 vCPUs (Intel Xeon)."]}}